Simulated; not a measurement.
{"formula": "CaLaIrGa", "space_group": "Amm2", "property": "optical response and colour of a metal", "method": {"name": "r²SCAN", "program": "dft", "known_error": "In our tests on 21 metals, its reflectance near 633 nm missed the measured one by 4 percentage points in the median, but by 19 to 28 in copper, TiN and AuAl₂, and in an earlier test by 38 in VN."}, "notes": ["The spectrum is that of independent particles, without local fields or spin–orbit coupling. The free electrons' damping isn't calculated, but taken as 0.1 eV. The transitions between bands are smeared by 0.1 eV, and their lifetimes, which would smooth peaks and dips, are left out.", "A reflectance is a flat surface's at normal incidence, and the colour is that of its mirror reflection in daylight. They and ε are means over polarisations. The film is free-standing and has that mean ε, and the sunlight is AM1.5G. The sphere is far smaller than the wavelength, and a value for a range is a mean over photon energy.", "r²SCAN misplaces the f levels of La, so the transitions from or to them are unreliable.", "The lowest plasmon is taken as the first energy at which ε₁ rises through zero with an ε₂ under 2, or under 5 if that zero is sharp. The strongest peak of energy loss can lie far higher. Over 8 eV ε₁ often grazes zero, so the plasmon can be many eV wide, and another zero could have counted. Its energy hasn't been tested against measurement."], "structure": {"cell": {"a": 4.007, "b": 4.247, "c": 11.694}, "sites": [["Ca", "2a", 0, 0, 0], ["La", "2b", 0.5, 0, 0.2837], ["Ir", "2a", 0, 0, 0.7219], ["Ga", "2b", 0.5, 0, 0.583]], "relaxed_in": "r²SCAN", "starting_structure": "a calculated one from the Alexandria database"}, "values": {"unscreened_plasma_energy_of_free_electrons_eV": 3.17, "least_unscreened_plasma_energy_over_polarisations_eV": 2.98, "polarisation_of_plasmon_and_onset": "along b", "lowest_plasmon_eV": 12.81, "interband_onset_eV": null, "reflectance_percent": {"450 nm": 50, "550 nm": 53, "633 nm": 53, "650 nm": 53}, "permittivity_at_633_nm": {"ε1": -0.95, "ε2": 20}, "interband_ε2": {"0.5 eV": 55, "0.75 eV": 44, "1 eV": 37, "1.25 eV": 29, "1.5 eV": 23, "2 eV": 20, "3 eV": 11, "5 eV": 4.6}, "plasmonic_quality_−ε1/ε2_at_633_nm": 0.05, "colour_CIELAB": {"L*": 78, "a*": 2, "b*": 2, "C*": 3}, "sunlight_absorbed_by_an_opaque_piece_percent": 43, "daylight_through_a_10_nm_film_percent": 26, "width_of_hyperbolic_range_eV": 0.0, "absorption_of_a_small_sphere_in_water_um2_per_um3": {"400 to 700 nm": 18, "700 to 1350 nm": 6.0}, "mean_interband_ε2_from_800_to_2500_nm": 37}, "ground_state": {"method": "r²SCAN", "program": "dft", "energy_above_hull_meV_per_atom": 24, "magnetic_order": "none"}, "notes_on_the_results": {"notes": ["The free electrons' plasma energy is 3.17 eV (3.1 along a, 3.4 along b and 3.0 along c). The plasmon is given for light polarised along b, where the crystal conducts best. That polarisation's ε₁ first rises through zero at 1.71 eV, but with an ε₂ of 12 that is too damped to count as a plasmon. The lowest zero that is sharp, or has little loss, is the plasmon at 12.81 eV.", "Up to 8 eV, the mean ε₂ of the transitions between bands has a local peak of 4.3 at 7.0 eV. For light polarised along b, the ε₂ of the transitions between bands is already over 1 at 0.3 eV, the lowest energy that is looked at, so no onset is given. A clear window, in which it stays under 1 just above the plasmon, is looked for only where the plasmon lies under 5 eV.", "At 633 nm, by axis, ε is −4.0 + 33i along a, 2.9 + 17i along b and −1.8 + 12i along c. Depending on the polarisation, it reflects 63% along a, 48% along b and 48% along c, a contrast of 15 points.", "The absorption of a small sphere of it in water has no strong, clear peak between 0.5 and 5 eV, but rises to 93 μm² per μm³ by 5 eV. The sphere's plasmon needs ε₁ near −3.5 and a small ε₂.", "From 2.31 eV to 3.62 eV, ε₁ is negative for one polarisation and positive for another, and that is the widest of several such stretches. But to count as hyperbolic it has to be larger in size than ε₂ in both, and no such range is 0.05 eV wide. Within that stretch it comes nearest at 2.84 eV, where ε is −8.2 + 13i along a, −1.9 + 13i along b and 3.2 + 9.5i along c."]}, "run_times": {"this_property": ["r²SCAN single point with independent-particle optics (4 atoms, 560 k-points, 140-point k-mesh for the optics, 78 bands, k·p interpolation between the k-points): 58 s on 4 vCPUs (AMD EPYC)."]}}